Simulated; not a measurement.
{"material": "amorphous Sc₀.₆Y₀.₄O₀.₉₁N₀.₃₉ on GaN", "family": "amorphous insulators on GaN and silicon carbide", "design": {"channel": "GaN", "host": "Sc", "guest": "Y", "share": 0.4, "nitrogen": 0.3}, "what": "one periodic stack of amorphous Sc₀.₆Y₀.₄O₀.₉₁N₀.₃₉ and GaN(0001), with two interfaces", "formula": "Ga120Sc30Y20H18N142O51", "method": "Quenched from the melt with the learned potential PET-MAD, and partly relaxed in r²SCAN with the channel's inner planes held. The barriers use this stack's line-up, HSE06 edges for the channel, and dielectric-dependent PBE0 edges for the vibrating glass. The channel is two mirrored halves, whose backs are capped with hydrogen and face each other across a gap.", "check_against_measurements": {"summary": "Barriers for holes were compared with 18 photoemission values from three groups, mostly of simple oxides on GaN. A change of insulator within one group's values was 0.63 eV off, against 1.03 eV for predicting no change, but among the metal oxides alone it was hardly better than predicting no change. Barriers for electrons failed the same check (1.6 eV off, no better than no change), and oxynitrides, the interface's own dipole and the other properties are unchecked.", "properties": {"barrier for holes": {"bar": "missed, with an error in a change of 0.63 eV, where 0.5 was allowed and predicting no change gives 1.03", "least_change_taken_as_resolved": "0.65 eV"}}, "failed": {"barrier for electrons": "an error in a change of 1.63 eV, against a bar of 0.50 and 1.60 for predicting no change"}}, "known_limit": "Against 12 measured cases on GaN and SiC, ten of this method's conduction edges were within about 0.8 eV, as often high as low. MgO's was about 3 eV too low, and that of an oxide of Al and Ti 1.5 eV too high. So a change in the barrier for electrons between insulators was no better than predicting none.", "caveats": ["By our own rule, a cell is partly crystallised if its cations' strongest Bragg peak is over half a perfect crystal's. Glassy ones have 0.15 to 0.4 of it, and some lie between.", "The hybrid's gaps of these glasses can miss those of real films by about 2 eV either way. Silica's is 9.9 eV against a measured 8.9 (Afanas'ev and Stesmans, 2000), and MgO's barriers on GaN are 2.3 eV for holes and 0.1 for electrons, against a measured 1.2 and 2.8 (Supardan and colleagues, 2019)."], "quench_ps": 13.8, "partly_crystallised": false, "strongest_bragg_peak_of_the_cations": 0.23, "barriers_ev": {"electrons": 0.898, "holes": -0.039}, "r2scan_gap_at_one_k_point_ev": 1.595, "largest_force_left_ev_angstrom": 0.098, "structure_from_learned_potential": {"lattice_angstrom": [[9.567, 5.524, 0.0], [-9.567, 5.524, 0.0], [0.0, 0.0, 47.911]], "sites_fractional": [["Ga", 0.9985, 0.4996, 0.5847], ["Ga", 0.1655, 0.8306, 0.5865], ["Ga", 0.0056, 0.0007, 0.5875], ["Ga", 0.1668, 0.3345, 0.5822], ["Ga", 0.337, 0.6668, 0.5874], ["Ga", 0.3343, 0.1628, 0.5838], ["Ga", 0.4945, 0.4912, 0.5841], ["Ga", 0.6684, 0.8348, 0.5866], ["Ga", 0.4972, 0.9972, 0.5838], ["Ga", 0.6646, 0.3295, 0.5865], ["Ga", 0.8303, 0.6675, 0.5881], ["Ga", 0.8315, 0.1613, 0.5869], ["N", 0.169, 0.6645, 0.5731], ["N", 0.3295, 0.9941, 0.5714], ["N", 0.1686, 0.1668, 0.5716], ["N", 0.334, 0.5031, 0.5715], ["N", 0.5009, 0.8314, 0.5725], ["N", 0.5017, 0.3293, 0.5711], ["N", 0.6633, 0.6649, 0.5733], ["N", 0.8354, 0.9982, 0.573], ["N", 0.6676, 0.1648, 0.5727], ["N", 0.8305, 0.4994, 0.5734], ["N", 0.9986, 0.83, 0.5728], ["N", 0.995, 0.3305, 0.5721], ["Ga", 0.1677, 0.6669, 0.5319], ["Ga", 0.3322, 0.9987, 0.531], ["Ga", 0.1664, 0.1657, 0.5311], ["Ga", 0.334, 0.5016, 0.531], ["Ga", 0.5002, 0.8324, 0.5316], ["Ga", 0.5007, 0.3329, 0.5309], ["Ga", 0.667, 0.667, 0.532], ["Ga", 0.8339, 0.9998, 0.532], ["Ga", 0.6675, 0.167, 0.5316], ["Ga", 0.8325, 0.5004, 0.532], ["Ga", 0.9996, 0.8328, 0.5321], ["Ga", 0.9984, 0.3326, 0.5312], ["N", 0.0, 0.5, 0.518], ["N", 0.1667, 0.8333, 0.518], ["N", 0.0, 0.0, 0.518], ["N", 0.1667, 0.3333, 0.518], ["N", 0.3333, 0.6667, 0.518], ["N", 0.3333, 0.1667, 0.518], ["N", 0.5, 0.5, 0.518], ["N", 0.6667, 0.8333, 0.518], ["N", 0.5, 0.0, 0.518], ["N", 0.6667, 0.3333, 0.518], ["N", 0.8333, 0.6667, 0.518], ["N", 0.8333, 0.1667, 0.518], ["Ga", 0.0, 0.5, 0.4772], ["Ga", 0.1667, 0.8333, 0.4772], ["Ga", 0.0, 0.0, 0.4772], ["Ga", 0.1667, 0.3333, 0.4772], ["Ga", 0.3333, 0.6667, 0.4772], ["Ga", 0.3333, 0.1667, 0.4772], ["Ga", 0.5, 0.5, 0.4772], ["Ga", 0.6667, 0.8333, 0.4772], ["Ga", 0.5, 0.0, 0.4772], ["Ga", 0.6667, 0.3333, 0.4772], ["Ga", 0.8333, 0.6667, 0.4772], ["Ga", 0.8333, 0.1667, 0.4772], ["N", 0.1667, 0.6667, 0.4638], ["N", 0.3333, 1.0, 0.4638], ["N", 0.1667, 0.1667, 0.4638], ["N", 0.3333, 0.5, 0.4638], ["N", 0.5, 0.8333, 0.4638], ["N", 0.5, 0.3333, 0.4638], ["N", 0.6667, 0.6667, 0.4638], ["N", 0.8333, 1.0, 0.4638], ["N", 0.6667, 0.1667, 0.4638], ["N", 0.8333, 0.5, 0.4638], ["N", 0.0, 0.8333, 0.4638], ["N", 1.0, 0.3333, 0.4638], ["Ga", 0.1667, 0.6667, 0.423], ["Ga", 0.3333, 1.0, 0.423], ["Ga", 0.1667, 0.1667, 0.423], ["Ga", 0.3333, 0.5, 0.423], ["Ga", 0.5, 0.8333, 0.423], ["Ga", 0.5, 0.3333, 0.423], ["Ga", 0.6667, 0.6667, 0.423], ["Ga", 0.8333, 1.0, 0.423], ["Ga", 0.6667, 0.1667, 0.423], ["Ga", 0.8333, 0.5, 0.423], ["Ga", 0.0, 0.8333, 0.423], ["Ga", 1.0, 0.3333, 0.423], ["N", 0.0, 0.5, 0.4096], ["N", 0.1667, 0.8333, 0.4096], ["N", 0.0, 0.0, 0.4096], ["N", 0.1667, 0.3333, 0.4096], ["N", 0.3333, 0.6667, 0.4096], ["N", 0.3333, 0.1667, 0.4096], ["N", 0.5, 0.5, 0.4096], ["N", 0.6667, 0.8333, 0.4096], ["N", 0.5, 0.0, 0.4096], ["N", 0.6667, 0.3333, 0.4096], ["N", 0.8333, 0.6667, 0.4096], ["N", 0.8333, 0.1667, 0.4096], ["Ga", 0.0, 0.5, 0.3688], ["Ga", 0.1667, 0.8333, 0.3688], ["Ga", 0.0, 0.0, 0.3688], ["Ga", 0.1667, 0.3333, 0.3688], ["Ga", 0.3333, 0.6667, 0.3688], ["Ga", 0.3333, 0.1667, 0.3688], ["Ga", 0.5, 0.5, 0.3688], ["Ga", 0.6667, 0.8333, 0.3688], ["Ga", 0.5, 0.0, 0.3688], ["Ga", 0.6667, 0.3333, 0.3688], ["Ga", 0.8333, 0.6667, 0.3688], ["Ga", 0.8333, 0.1667, 0.3688], ["N", 0.1667, 0.6667, 0.3554], ["N", 0.3333, 1.0, 0.3554], ["N", 0.1667, 0.1667, 0.3554], ["N", 0.3333, 0.5, 0.3554], ["N", 0.5, 0.8333, 0.3554], ["N", 0.5, 0.3333, 0.3554], ["N", 0.6667, 0.6667, 0.3554], ["N", 0.8333, 1.0, 0.3554], ["N", 0.6667, 0.1667, 0.3554], ["N", 0.8333, 0.5, 0.3554], ["N", 0.0, 0.8333, 0.3554], ["N", 1.0, 0.3333, 0.3554], ["H", 0.3333, 1.0, 0.3341], ["H", 0.1667, 0.1667, 0.3341], ["H", 0.3333, 0.5, 0.3341], ["H", 0.5, 0.8333, 0.3341], ["H", 0.6667, 0.6667, 0.3341], ["H", 0.6667, 0.1667, 0.3341], ["H", 0.8333, 0.5, 0.3341], ["H", 0.0, 0.8333, 0.3341], ["H", 1.0, 0.3333, 0.3341], ["Ga", 0.0028, 0.4903, 0.9991], ["Ga", 0.1613, 0.8313, 0.9967], ["Ga", 0.0043, 0.0071, 0.9968], ["Ga", 0.1697, 0.339, 0.0085], ["Ga", 0.3303, 0.6744, 0.9961], ["Ga", 0.3356, 0.1672, 0.0082], ["Ga", 0.5032, 0.5037, 0.9988], ["Ga", 0.6655, 0.8364, 0.9999], ["Ga", 0.4995, 0.0046, 0.998], ["Ga", 0.6675, 0.333, 0.9992], ["Ga", 0.837, 0.676, 0.0002], ["Ga", 0.8283, 0.1626, 0.0023], ["N", 0.1623, 0.6653, 0.0125], ["N", 0.3298, 0.997, 0.0133], ["N", 0.1691, 0.1701, 0.0144], ["N", 0.3364, 0.5076, 0.0125], ["N", 0.498, 0.8368, 0.0127], ["N", 0.5015, 0.3368, 0.0136], ["N", 0.6656, 0.6691, 0.0136], ["N", 0.8359, 0.9988, 0.0134], ["N", 0.6645, 0.1685, 0.0141], ["N", 0.8371, 0.5019, 0.0113], ["N", 0.0041, 0.8422, 0.013], ["N", 0.9975, 0.3272, 0.0155], ["Ga", 0.1665, 0.6668, 0.0531], ["Ga", 0.3328, 0.9963, 0.0546], ["Ga", 0.1646, 0.1646, 0.056], ["Ga", 0.3369, 0.5046, 0.0544], ["Ga", 0.4998, 0.8337, 0.0533], ["Ga", 0.5026, 0.3361, 0.055], ["Ga", 0.6673, 0.6679, 0.0541], ["Ga", 0.8337, 0.9988, 0.054], ["Ga", 0.6654, 0.1665, 0.0544], ["Ga", 0.8345, 0.5008, 0.0532], ["Ga", 0.0014, 0.8347, 0.0534], ["Ga", 0.9977, 0.3331, 0.056], ["N", 0.0, 0.5, 0.0676], ["N", 0.1667, 0.8333, 0.0676], ["N", 0.0, 0.0, 0.0676], ["N", 0.1667, 0.3333, 0.0676], ["N", 0.3333, 0.6667, 0.0676], ["N", 0.3333, 0.1667, 0.0676], ["N", 0.5, 0.5, 0.0676], ["N", 0.6667, 0.8333, 0.0676], ["N", 0.5, 0.0, 0.0676], ["N", 0.6667, 0.3333, 0.0676], ["N", 0.8333, 0.6667, 0.0676], ["N", 0.8333, 0.1667, 0.0676], ["Ga", 0.0, 0.5, 0.1084], ["Ga", 0.1667, 0.8333, 0.1084], ["Ga", 0.0, 0.0, 0.1084], ["Ga", 0.1667, 0.3333, 0.1084], ["Ga", 0.3333, 0.6667, 0.1084], ["Ga", 0.3333, 0.1667, 0.1084], ["Ga", 0.5, 0.5, 0.1084], ["Ga", 0.6667, 0.8333, 0.1084], ["Ga", 0.5, 0.0, 0.1084], ["Ga", 0.6667, 0.3333, 0.1084], ["Ga", 0.8333, 0.6667, 0.1084], ["Ga", 0.8333, 0.1667, 0.1084], ["N", 0.1667, 0.6667, 0.1218], ["N", 0.3333, 1.0, 0.1218], ["N", 0.1667, 0.1667, 0.1218], ["N", 0.3333, 0.5, 0.1218], ["N", 0.5, 0.8333, 0.1218], ["N", 0.5, 0.3333, 0.1218], ["N", 0.6667, 0.6667, 0.1218], ["N", 0.8333, 1.0, 0.1218], ["N", 0.6667, 0.1667, 0.1218], ["N", 0.8333, 0.5, 0.1218], ["N", 0.0, 0.8333, 0.1218], ["N", 1.0, 0.3333, 0.1218], ["Ga", 0.1667, 0.6667, 0.1626], ["Ga", 0.3333, 1.0, 0.1626], ["Ga", 0.1667, 0.1667, 0.1626], ["Ga", 0.3333, 0.5, 0.1626], ["Ga", 0.5, 0.8333, 0.1626], ["Ga", 0.5, 0.3333, 0.1626], ["Ga", 0.6667, 0.6667, 0.1626], ["Ga", 0.8333, 1.0, 0.1626], ["Ga", 0.6667, 0.1667, 0.1626], ["Ga", 0.8333, 0.5, 0.1626], ["Ga", 0.0, 0.8333, 0.1626], ["Ga", 1.0, 0.3333, 0.1626], ["N", 0.0, 0.5, 0.176], ["N", 0.1667, 0.8333, 0.176], ["N", 0.0, 0.0, 0.176], ["N", 0.1667, 0.3333, 0.176], ["N", 0.3333, 0.6667, 0.176], ["N", 0.3333, 0.1667, 0.176], ["N", 0.5, 0.5, 0.176], ["N", 0.6667, 0.8333, 0.176], ["N", 0.5, 0.0, 0.176], ["N", 0.6667, 0.3333, 0.176], ["N", 0.8333, 0.6667, 0.176], ["N", 0.8333, 0.1667, 0.176], ["Ga", 0.0, 0.5, 0.2168], ["Ga", 0.1667, 0.8333, 0.2168], ["Ga", 0.0, 0.0, 0.2168], ["Ga", 0.1667, 0.3333, 0.2168], ["Ga", 0.3333, 0.6667, 0.2168], ["Ga", 0.3333, 0.1667, 0.2168], ["Ga", 0.5, 0.5, 0.2168], ["Ga", 0.6667, 0.8333, 0.2168], ["Ga", 0.5, 0.0, 0.2168], ["Ga", 0.6667, 0.3333, 0.2168], ["Ga", 0.8333, 0.6667, 0.2168], ["Ga", 0.8333, 0.1667, 0.2168], ["N", 0.1667, 0.6667, 0.2302], ["N", 0.3333, 1.0, 0.2302], ["N", 0.1667, 0.1667, 0.2302], ["N", 0.3333, 0.5, 0.2302], ["N", 0.5, 0.8333, 0.2302], ["N", 0.5, 0.3333, 0.2302], ["N", 0.6667, 0.6667, 0.2302], ["N", 0.8333, 1.0, 0.2302], ["N", 0.6667, 0.1667, 0.2302], ["N", 0.8333, 0.5, 0.2302], ["N", 0.0, 0.8333, 0.2302], ["N", 1.0, 0.3333, 0.2302], ["H", 0.3333, 1.0, 0.2515], ["H", 0.1667, 0.1667, 0.2515], ["H", 0.3333, 0.5, 0.2515], ["H", 0.5, 0.8333, 0.2515], ["H", 0.6667, 0.6667, 0.2515], ["H", 0.6667, 0.1667, 0.2515], ["H", 0.8333, 0.5, 0.2515], ["H", 0.0, 0.8333, 0.2515], ["H", 1.0, 0.3333, 0.2515], ["Y", 0.018, 0.0909, 0.8779], ["O", 0.2529, 0.6388, 0.8381], ["O", 0.0386, 0.1999, 0.6711], ["Sc", 0.4758, 0.3772, 0.7028], ["Sc", 0.6679, 0.3198, 0.8766], ["Sc", 0.7887, 0.5198, 0.8209], ["N", 0.2022, 0.1205, 0.8523], ["N", 0.6859, 0.5071, 0.6874], ["Sc", 0.0474, 0.3264, 0.7037], ["O", 0.4663, 0.4584, 0.6218], ["N", 0.428, 0.1173, 0.7934], ["O", 0.6778, 0.0244, 0.8049], ["Sc", 0.9513, 0.4485, 0.7804], ["Sc", 0.695, 0.8581, 0.8218], ["N", 0.3554, 0.1646, 0.6839], ["N", 0.7559, 0.3219, 0.8008], ["O", 0.6606, 0.3145, 0.6262], ["Sc", 0.3691, 0.2599, 0.8269], ["Y", 0.3688, 0.7268, 0.8759], ["N", 0.5013, 0.034, 0.9593], ["O", 0.9362, 0.5672, 0.7426], ["Y", 0.8393, 0.8706, 0.9354], ["O", 0.6908, 0.6873, 0.9116], ["N", 0.0643, 0.9032, 0.7819], ["Sc", 0.0021, 0.8269, 0.6458], ["O", 0.1186, 0.2165, 0.7276], ["O", 0.152, 0.2655, 0.904], ["Sc", 0.1494, 0.9788, 0.9348], ["Sc", 0.8825, 0.0107, 0.6487], ["Sc", 0.0145, 0.3308, 0.6412], ["O", 0.1044, 0.478, 0.6744], ["O", 0.3093, 0.7761, 0.6832], ["O", 0.6467, 0.1661, 0.9081], ["Y", 0.4883, 0.6624, 0.9369], ["N", 0.3219, 0.689, 0.9573], ["O", 0.8241, 0.161, 0.9642], ["Sc", 0.5172, 0.1939, 0.9329], ["Sc", 0.3924, 0.9875, 0.702], ["Sc", 0.1706, 0.66, 0.6473], ["N", 0.5103, 0.9609, 0.7318], ["O", 0.646, 0.3362, 0.9613], ["N", 0.0412, 0.0584, 0.9582], ["Sc", 0.5788, 0.1389, 0.823], ["Y", 0.0273, 0.9308, 0.825], ["Sc", 0.6678, 0.0329, 0.9401], ["N", 0.0625, 0.3547, 0.7941], ["N", 0.5319, 0.7191, 0.7933], ["N", 0.1586, 0.8292, 0.9572], ["O", 0.5191, 0.8726, 0.9119], ["Y", 0.6847, 0.0132, 0.7058], ["N", 0.0229, 0.003, 0.6264], ["N", 0.606, 0.786, 0.6853], ["O", 0.8483, 0.159, 0.6264], ["Y", 0.6396, 0.6265, 0.8676], ["Y", 0.2832, 0.2795, 0.6454], ["O", 0.7517, 0.1916, 0.854], ["O", 0.8398, 0.0574, 0.9106], ["Sc", 0.3228, 0.033, 0.8678], ["O", 0.9209, 0.5682, 0.9216], ["O", 0.3973, 0.5609, 0.8976], ["O", 0.28, 0.8092, 0.7813], ["O", 0.4915, 0.9964, 0.6224], ["Y", 0.7637, 0.4033, 0.7183], ["Y", 0.1179, 0.6775, 0.7123], ["O", 0.7646, 0.7331, 0.7439], ["Sc", 0.5526, 0.3161, 0.7768], ["Y", 0.5016, 0.8947, 0.7755], ["Y", 0.3856, 0.6209, 0.7006], ["Sc", 0.5745, 0.5996, 0.7665], ["O", 0.3958, 0.4634, 0.6757], ["O", 0.5376, 0.3609, 0.9063], ["O", 0.563, 0.3143, 0.7354], ["O", 0.1781, 0.5121, 0.7288], ["O", 0.0135, 0.667, 0.6734], ["O", 0.0076, 0.9011, 0.9019], ["Sc", 0.7582, 0.734, 0.7022], ["Y", 0.6024, 0.6281, 0.6465], ["O", 0.7989, 0.7515, 0.8307], ["Y", 0.9936, 0.6943, 0.8843], ["O", 0.1561, 0.8076, 0.6253], ["O", 0.842, 0.2565, 0.7103], ["O", 0.6643, 0.8579, 0.9605], ["O", 0.1428, 0.8392, 0.8493], ["Sc", 0.8707, 0.2013, 0.8173], ["N", 0.4989, 0.2206, 0.8517], ["N", 0.3999, 0.3854, 0.7873], ["O", 0.039, 0.4426, 0.9629], ["O", 0.3532, 0.1605, 0.622], ["O", 0.6103, 0.8191, 0.8597], ["O", 0.1705, 0.3528, 0.6205], ["O", 0.7033, 0.54, 0.7838], ["O", 0.459, 0.9554, 0.8588], ["Sc", 0.1014, 0.6212, 0.9413], ["O", 0.999, 0.4964, 0.6247], ["O", 0.3523, 0.6904, 0.6278], ["O", 0.559, 0.043, 0.6746], ["N", 0.7856, 0.528, 0.8648], ["O", 0.3289, 0.0476, 0.9126], ["O", 0.2016, 0.9109, 0.724], ["Sc", 0.3554, 0.3658, 0.8877], ["Y", 0.7112, 0.5248, 0.9364], ["Y", 0.1243, 0.0524, 0.7032], ["Sc", 0.4978, 0.1524, 0.6445], ["Sc", 0.2571, 0.9693, 0.768], ["Y", 0.221, 0.3696, 0.7593], ["O", 0.2012, 0.721, 0.9035], ["Sc", 0.172, 0.7352, 0.8169], ["Y", 0.8189, 0.4986, 0.6491], ["O", 0.5142, 0.5109, 0.961], ["O", 0.9028, 0.0454, 0.8356], ["Y", 0.0131, 0.2381, 0.9404], ["O", 0.6632, 0.8428, 0.6268], ["O", 0.4444, 0.5132, 0.7322], ["O", 0.8307, 0.7085, 0.963], ["Sc", 0.6457, 0.0159, 0.8782], ["Sc", 0.3528, 0.8678, 0.9366], ["N", 0.8146, 0.6659, 0.6281], ["Sc", 0.5103, 0.8652, 0.6475], ["Sc", 0.9057, 0.7067, 0.7691], ["N", 0.4276, 0.4519, 0.8492], ["N", 0.9278, 0.8932, 0.6823], ["Y", 0.3446, 0.5282, 0.8162], ["N", 0.9768, 0.6166, 0.8027]]}, "structure_after_r2scan": {"lattice_angstrom": [[9.567, 5.524, 0.0], [-9.567, 5.524, 0.0], [0.0, 0.0, 47.911]], "sites_fractional": [["Ga", 0.9995, 0.4989, 0.5851], ["Ga", 0.1658, 0.8299, 0.5867], ["Ga", 0.0051, 0.9994, 0.5873], ["Ga", 0.1675, 0.3338, 0.5818], ["Ga", 0.3374, 0.6667, 0.5876], ["Ga", 0.3347, 0.1624, 0.5837], ["Ga", 0.4955, 0.4913, 0.5838], ["Ga", 0.6687, 0.8347, 0.5864], ["Ga", 0.4978, 0.9969, 0.584], ["Ga", 0.6646, 0.3285, 0.5864], ["Ga", 0.8309, 0.6668, 0.5881], ["Ga", 0.8324, 0.1613, 0.587], ["N", 0.1693, 0.6641, 0.5732], ["N", 0.3299, 0.9935, 0.5715], ["N", 0.169, 0.166, 0.5715], ["N", 0.3346, 0.5031, 0.5713], ["N", 0.5011, 0.8312, 0.5725], ["N", 0.5023, 0.329, 0.571], ["N", 0.664, 0.665, 0.5731], ["N", 0.8356, 0.9982, 0.5728], ["N", 0.6681, 0.1643, 0.5727], ["N", 0.8313, 0.4984, 0.5735], ["N", 0.9995, 0.8293, 0.5727], ["N", 0.9958, 0.3304, 0.572], ["Ga", 0.1677, 0.6668, 0.5321], ["Ga", 0.3322, 0.9985, 0.5311], ["Ga", 0.1664, 0.1655, 0.5311], ["Ga", 0.3341, 0.5018, 0.531], ["Ga", 0.5002, 0.8324, 0.5317], ["Ga", 0.5008, 0.3328, 0.5309], ["Ga", 0.6671, 0.6672, 0.5321], ["Ga", 0.8339, 0.9998, 0.5321], ["Ga", 0.6676, 0.167, 0.5318], ["Ga", 0.8326, 0.5003, 0.5322], ["Ga", 0.9998, 0.8326, 0.5322], ["Ga", 0.9983, 0.3327, 0.5313], ["N", 0.0, 0.5, 0.518], ["N", 0.1667, 0.8333, 0.518], ["N", 0.0, 0.0, 0.518], ["N", 0.1667, 0.3333, 0.518], ["N", 0.3333, 0.6667, 0.518], ["N", 0.3333, 0.1667, 0.518], ["N", 0.5, 0.5, 0.518], ["N", 0.6667, 0.8333, 0.518], ["N", 0.5, 0.0, 0.518], ["N", 0.6667, 0.3333, 0.518], ["N", 0.8333, 0.6667, 0.518], ["N", 0.8333, 0.1667, 0.518], ["Ga", 0.0, 0.5, 0.4772], ["Ga", 0.1667, 0.8333, 0.4772], ["Ga", 0.0, 0.0, 0.4772], ["Ga", 0.1667, 0.3333, 0.4772], ["Ga", 0.3333, 0.6667, 0.4772], ["Ga", 0.3333, 0.1667, 0.4772], ["Ga", 0.5, 0.5, 0.4772], ["Ga", 0.6667, 0.8333, 0.4772], ["Ga", 0.5, 0.0, 0.4772], ["Ga", 0.6667, 0.3333, 0.4772], ["Ga", 0.8333, 0.6667, 0.4772], ["Ga", 0.8333, 0.1667, 0.4772], ["N", 0.1667, 0.6667, 0.4638], ["N", 0.3333, 1.0, 0.4638], ["N", 0.1667, 0.1667, 0.4638], ["N", 0.3333, 0.5, 0.4638], ["N", 0.5, 0.8333, 0.4638], ["N", 0.5, 0.3333, 0.4638], ["N", 0.6667, 0.6667, 0.4638], ["N", 0.8333, 1.0, 0.4638], ["N", 0.6667, 0.1667, 0.4638], ["N", 0.8333, 0.5, 0.4638], ["N", 0.0, 0.8333, 0.4638], ["N", 1.0, 0.3333, 0.4638], ["Ga", 0.1667, 0.6667, 0.423], ["Ga", 0.3333, 1.0, 0.423], ["Ga", 0.1667, 0.1667, 0.423], ["Ga", 0.3333, 0.5, 0.423], ["Ga", 0.5, 0.8333, 0.423], ["Ga", 0.5, 0.3333, 0.423], ["Ga", 0.6667, 0.6667, 0.423], ["Ga", 0.8333, 1.0, 0.423], ["Ga", 0.6667, 0.1667, 0.423], ["Ga", 0.8333, 0.5, 0.423], ["Ga", 0.0, 0.8333, 0.423], ["Ga", 1.0, 0.3333, 0.423], ["N", 0.0, 0.5, 0.4096], ["N", 0.1667, 0.8333, 0.4096], ["N", 0.0, 0.0, 0.4096], ["N", 0.1667, 0.3333, 0.4096], ["N", 0.3333, 0.6667, 0.4096], ["N", 0.3333, 0.1667, 0.4096], ["N", 0.5, 0.5, 0.4096], ["N", 0.6667, 0.8333, 0.4096], ["N", 0.5, 0.0, 0.4096], ["N", 0.6667, 0.3333, 0.4096], ["N", 0.8333, 0.6667, 0.4096], ["N", 0.8333, 0.1667, 0.4096], ["Ga", 0.0, 0.5, 0.3688], ["Ga", 0.1667, 0.8333, 0.3688], ["Ga", 0.0, 0.0, 0.3688], ["Ga", 0.1667, 0.3333, 0.3688], ["Ga", 0.3333, 0.6667, 0.3688], ["Ga", 0.3333, 0.1667, 0.3688], ["Ga", 0.5, 0.5, 0.3688], ["Ga", 0.6667, 0.8333, 0.3688], ["Ga", 0.5, 0.0, 0.3688], ["Ga", 0.6667, 0.3333, 0.3688], ["Ga", 0.8333, 0.6667, 0.3688], ["Ga", 0.8333, 0.1667, 0.3688], ["N", 0.1667, 0.6667, 0.3554], ["N", 0.3333, 1.0, 0.3554], ["N", 0.1667, 0.1667, 0.3554], ["N", 0.3333, 0.5, 0.3554], ["N", 0.5, 0.8333, 0.3554], ["N", 0.5, 0.3333, 0.3554], ["N", 0.6667, 0.6667, 0.3554], ["N", 0.8333, 1.0, 0.3554], ["N", 0.6667, 0.1667, 0.3554], ["N", 0.8333, 0.5, 0.3554], ["N", 0.0, 0.8333, 0.3554], ["N", 1.0, 0.3333, 0.3554], ["H", 0.3333, 1.0, 0.3341], ["H", 0.1667, 0.1667, 0.3341], ["H", 0.3333, 0.5, 0.3341], ["H", 0.5, 0.8333, 0.3341], ["H", 0.6667, 0.6667, 0.3341], ["H", 0.6667, 0.1667, 0.3341], ["H", 0.8333, 0.5, 0.3341], ["H", 0.0, 0.8333, 0.3341], ["H", 1.0, 0.3333, 0.3341], ["Ga", 0.0029, 0.4909, 0.999], ["Ga", 0.161, 0.8318, 0.9965], ["Ga", 0.0053, 0.0084, 0.9968], ["Ga", 0.1692, 0.3393, 0.0079], ["Ga", 0.33, 0.6752, 0.9957], ["Ga", 0.3356, 0.1678, 0.0076], ["Ga", 0.5028, 0.5044, 0.9986], ["Ga", 0.6653, 0.837, 0.9996], ["Ga", 0.4999, 0.0054, 0.9977], ["Ga", 0.6671, 0.3337, 0.9987], ["Ga", 0.8365, 0.6767, 0.9999], ["Ga", 0.8283, 0.1634, 0.0019], ["N", 0.1622, 0.6657, 0.0124], ["N", 0.3299, 0.9977, 0.0132], ["N", 0.1694, 0.171, 0.0146], ["N", 0.3361, 0.508, 0.0124], ["N", 0.4984, 0.8376, 0.0126], ["N", 0.5017, 0.3375, 0.0135], ["N", 0.6656, 0.67, 0.0136], ["N", 0.8357, 0.9996, 0.0133], ["N", 0.6651, 0.1698, 0.0139], ["N", 0.837, 0.5027, 0.0111], ["N", 0.0038, 0.8425, 0.0129], ["N", 0.9972, 0.3278, 0.0154], ["Ga", 0.1665, 0.667, 0.053], ["Ga", 0.3328, 0.9964, 0.0543], ["Ga", 0.1648, 0.1649, 0.0558], ["Ga", 0.3367, 0.5047, 0.0541], ["Ga", 0.4998, 0.8339, 0.0531], ["Ga", 0.5026, 0.3361, 0.0547], ["Ga", 0.6672, 0.6681, 0.0539], ["Ga", 0.8336, 0.9989, 0.0537], ["Ga", 0.6654, 0.1666, 0.0541], ["Ga", 0.8344, 0.5009, 0.0529], ["Ga", 0.0013, 0.8348, 0.0533], ["Ga", 0.9976, 0.3329, 0.0557], ["N", 0.0, 0.5, 0.0676], ["N", 0.1667, 0.8333, 0.0676], ["N", 0.0, 0.0, 0.0676], ["N", 0.1667, 0.3333, 0.0676], ["N", 0.3333, 0.6667, 0.0676], ["N", 0.3333, 0.1667, 0.0676], ["N", 0.5, 0.5, 0.0676], ["N", 0.6667, 0.8333, 0.0676], ["N", 0.5, 0.0, 0.0676], ["N", 0.6667, 0.3333, 0.0676], ["N", 0.8333, 0.6667, 0.0676], ["N", 0.8333, 0.1667, 0.0676], ["Ga", 0.0, 0.5, 0.1084], ["Ga", 0.1667, 0.8333, 0.1084], ["Ga", 0.0, 0.0, 0.1084], ["Ga", 0.1667, 0.3333, 0.1084], ["Ga", 0.3333, 0.6667, 0.1084], ["Ga", 0.3333, 0.1667, 0.1084], ["Ga", 0.5, 0.5, 0.1084], ["Ga", 0.6667, 0.8333, 0.1084], ["Ga", 0.5, 0.0, 0.1084], ["Ga", 0.6667, 0.3333, 0.1084], ["Ga", 0.8333, 0.6667, 0.1084], ["Ga", 0.8333, 0.1667, 0.1084], ["N", 0.1667, 0.6667, 0.1218], ["N", 0.3333, 1.0, 0.1218], ["N", 0.1667, 0.1667, 0.1218], ["N", 0.3333, 0.5, 0.1218], ["N", 0.5, 0.8333, 0.1218], ["N", 0.5, 0.3333, 0.1218], ["N", 0.6667, 0.6667, 0.1218], ["N", 0.8333, 1.0, 0.1218], ["N", 0.6667, 0.1667, 0.1218], ["N", 0.8333, 0.5, 0.1218], ["N", 0.0, 0.8333, 0.1218], ["N", 1.0, 0.3333, 0.1218], ["Ga", 0.1667, 0.6667, 0.1626], ["Ga", 0.3333, 1.0, 0.1626], ["Ga", 0.1667, 0.1667, 0.1626], ["Ga", 0.3333, 0.5, 0.1626], ["Ga", 0.5, 0.8333, 0.1626], ["Ga", 0.5, 0.3333, 0.1626], ["Ga", 0.6667, 0.6667, 0.1626], ["Ga", 0.8333, 1.0, 0.1626], ["Ga", 0.6667, 0.1667, 0.1626], ["Ga", 0.8333, 0.5, 0.1626], ["Ga", 0.0, 0.8333, 0.1626], ["Ga", 1.0, 0.3333, 0.1626], ["N", 0.0, 0.5, 0.176], ["N", 0.1667, 0.8333, 0.176], ["N", 0.0, 0.0, 0.176], ["N", 0.1667, 0.3333, 0.176], ["N", 0.3333, 0.6667, 0.176], ["N", 0.3333, 0.1667, 0.176], ["N", 0.5, 0.5, 0.176], ["N", 0.6667, 0.8333, 0.176], ["N", 0.5, 0.0, 0.176], ["N", 0.6667, 0.3333, 0.176], ["N", 0.8333, 0.6667, 0.176], ["N", 0.8333, 0.1667, 0.176], ["Ga", 0.0, 0.5, 0.2168], ["Ga", 0.1667, 0.8333, 0.2168], ["Ga", 0.0, 0.0, 0.2168], ["Ga", 0.1667, 0.3333, 0.2168], ["Ga", 0.3333, 0.6667, 0.2168], ["Ga", 0.3333, 0.1667, 0.2168], ["Ga", 0.5, 0.5, 0.2168], ["Ga", 0.6667, 0.8333, 0.2168], ["Ga", 0.5, 0.0, 0.2168], ["Ga", 0.6667, 0.3333, 0.2168], ["Ga", 0.8333, 0.6667, 0.2168], ["Ga", 0.8333, 0.1667, 0.2168], ["N", 0.1667, 0.6667, 0.2302], ["N", 0.3333, 1.0, 0.2302], ["N", 0.1667, 0.1667, 0.2302], ["N", 0.3333, 0.5, 0.2302], ["N", 0.5, 0.8333, 0.2302], ["N", 0.5, 0.3333, 0.2302], ["N", 0.6667, 0.6667, 0.2302], ["N", 0.8333, 1.0, 0.2302], ["N", 0.6667, 0.1667, 0.2302], ["N", 0.8333, 0.5, 0.2302], ["N", 0.0, 0.8333, 0.2302], ["N", 1.0, 0.3333, 0.2302], ["H", 0.3333, 1.0, 0.2515], ["H", 0.1667, 0.1667, 0.2515], ["H", 0.3333, 0.5, 0.2515], ["H", 0.5, 0.8333, 0.2515], ["H", 0.6667, 0.6667, 0.2515], ["H", 0.6667, 0.1667, 0.2515], ["H", 0.8333, 0.5, 0.2515], ["H", 0.0, 0.8333, 0.2515], ["H", 1.0, 0.3333, 0.2515], ["Y", 0.0161, 0.0936, 0.8779], ["O", 0.2529, 0.6403, 0.837], ["O", 0.0419, 0.1984, 0.6708], ["Sc", 0.4748, 0.3799, 0.703], ["Sc", 0.664, 0.3188, 0.8761], ["Sc", 0.7821, 0.5229, 0.8211], ["N", 0.1999, 0.1228, 0.8526], ["N", 0.6844, 0.5131, 0.6864], ["Sc", 0.0489, 0.3293, 0.7032], ["O", 0.4688, 0.4597, 0.6213], ["N", 0.4245, 0.1155, 0.7923], ["O", 0.6734, 0.0251, 0.805], ["Sc", 0.9369, 0.4443, 0.7801], ["Sc", 0.6938, 0.8593, 0.8213], ["N", 0.3572, 0.1674, 0.6832], ["N", 0.7431, 0.3219, 0.8004], ["O", 0.6596, 0.3134, 0.6259], ["Sc", 0.3651, 0.2617, 0.827], ["Y", 0.3661, 0.7276, 0.8753], ["N", 0.4998, 0.0354, 0.9592], ["O", 0.9328, 0.5711, 0.7426], ["Y", 0.8398, 0.8729, 0.9354], ["O", 0.6922, 0.692, 0.9118], ["N", 0.0594, 0.9018, 0.7823], ["Sc", 0.0007, 0.8239, 0.6461], ["O", 0.119, 0.2197, 0.7269], ["O", 0.15, 0.2699, 0.9036], ["Sc", 0.1483, 0.9793, 0.9347], ["Sc", 0.8817, 0.0088, 0.6487], ["Sc", 0.0188, 0.33, 0.6414], ["O", 0.1273, 0.4794, 0.6731], ["O", 0.3063, 0.7787, 0.6832], ["O", 0.6443, 0.1662, 0.908], ["Y", 0.4893, 0.6655, 0.9364], ["N", 0.3214, 0.6901, 0.9569], ["O", 0.8247, 0.163, 0.964], ["Sc", 0.5157, 0.1952, 0.9324], ["Sc", 0.3915, 0.9896, 0.702], ["Sc", 0.1721, 0.6596, 0.6482], ["N", 0.5127, 0.9672, 0.7315], ["O", 0.6446, 0.3383, 0.961], ["N", 0.0456, 0.0632, 0.9584], ["Sc", 0.5735, 0.1398, 0.8224], ["Y", 0.0237, 0.931, 0.8252], ["Sc", 0.6683, 0.0354, 0.9396], ["N", 0.0406, 0.3424, 0.7922], ["N", 0.5327, 0.7237, 0.7924], ["N", 0.1567, 0.8289, 0.957], ["O", 0.5175, 0.8732, 0.9119], ["Y", 0.6838, 0.0179, 0.7052], ["N", 0.0181, 0.9959, 0.626], ["N", 0.6031, 0.7889, 0.6842], ["O", 0.8512, 0.1593, 0.6261], ["Y", 0.6366, 0.6288, 0.8681], ["Y", 0.2878, 0.283, 0.6455], ["O", 0.7456, 0.1929, 0.854], ["O", 0.8397, 0.0591, 0.911], ["Sc", 0.3183, 0.0323, 0.8679], ["O", 0.9196, 0.5708, 0.9216], ["O", 0.4024, 0.5647, 0.8969], ["O", 0.2733, 0.8061, 0.7798], ["O", 0.4926, 0.9963, 0.6223], ["Y", 0.7645, 0.4106, 0.7174], ["Y", 0.1189, 0.6839, 0.7139], ["O", 0.7605, 0.7324, 0.7432], ["Sc", 0.5498, 0.3177, 0.7766], ["Y", 0.4977, 0.8991, 0.7754], ["Y", 0.3767, 0.6156, 0.6992], ["Sc", 0.5692, 0.599, 0.7653], ["O", 0.4004, 0.4657, 0.6747], ["O", 0.5341, 0.3612, 0.9063], ["O", 0.5657, 0.3227, 0.7352], ["O", 0.1721, 0.5125, 0.7284], ["O", 0.011, 0.6563, 0.6743], ["O", 0.0071, 0.9029, 0.9021], ["Sc", 0.7539, 0.7364, 0.7019], ["Y", 0.6032, 0.6268, 0.6467], ["O", 0.7967, 0.7512, 0.8303], ["Y", 0.9905, 0.6947, 0.884], ["O", 0.1541, 0.8049, 0.6254], ["O", 0.8428, 0.2648, 0.707], ["O", 0.664, 0.86, 0.9605], ["O", 0.1399, 0.8396, 0.8489], ["Sc", 0.863, 0.199, 0.8173], ["N", 0.4931, 0.2193, 0.8513], ["N", 0.3943, 0.389, 0.7866], ["O", 0.0396, 0.4446, 0.9629], ["O", 0.3526, 0.1601, 0.6217], ["O", 0.6047, 0.818, 0.859], ["O", 0.1703, 0.3477, 0.6198], ["O", 0.6982, 0.5421, 0.7835], ["O", 0.4547, 0.9548, 0.8591], ["Sc", 0.0999, 0.6233, 0.941], ["O", 0.0001, 0.4942, 0.6249], ["O", 0.3526, 0.6906, 0.6275], ["O", 0.5568, 0.0435, 0.6745], ["N", 0.7819, 0.5286, 0.8651], ["O", 0.3276, 0.0479, 0.9128], ["O", 0.201, 0.9163, 0.7238], ["Sc", 0.3541, 0.3672, 0.8875], ["Y", 0.7099, 0.5261, 0.9358], ["Y", 0.1242, 0.058, 0.7022], ["Sc", 0.496, 0.1508, 0.6446], ["Sc", 0.2513, 0.9685, 0.7679], ["Y", 0.2094, 0.3679, 0.76], ["O", 0.1991, 0.7202, 0.9033], ["Sc", 0.1665, 0.7338, 0.8161], ["Y", 0.818, 0.4958, 0.649], ["O", 0.5117, 0.5125, 0.9608], ["O", 0.8983, 0.0457, 0.836], ["Y", 0.0142, 0.2415, 0.9401], ["O", 0.6641, 0.8426, 0.6262], ["O", 0.4393, 0.514, 0.7308], ["O", 0.8295, 0.7093, 0.9629], ["Sc", 0.6411, 0.0154, 0.8777], ["Sc", 0.3524, 0.8683, 0.9364], ["N", 0.8157, 0.6634, 0.6278], ["Sc", 0.5111, 0.8641, 0.6477], ["Sc", 0.8985, 0.7065, 0.7694], ["N", 0.4283, 0.4536, 0.8488], ["N", 0.9264, 0.8921, 0.6817], ["Y", 0.3552, 0.5388, 0.816], ["N", 0.9702, 0.6135, 0.8029]]}, "definitions": "The barrier for holes is the channel's valence edge less the insulator's, and that for electrons is the insulator's conduction edge less the channel's. By our own rule, the glass's valence edge passes over one filled level for every 20 anions, which in oxides usually puts it 0.2 to 0.7 eV under the highest, and with nitrogen can put it further. Its conduction edge passes over up to as many empty levels that are spread over fewer than ten atoms.", "run_times": ["r²SCAN and HSE06 on the channel's crystal (4 atoms): 11 s on 16 vCPUs (Intel Xeon).", "melt, quench and vibrations of the glass with PET-MAD, 6 runs (104 atoms): 1,626 to 2,167 s each on 4 vCPUs (AMD EPYC).", "r²SCAN relaxation of the glass in the DFT code, 6 runs (104 atoms): 159 to 746 s each on 16 vCPUs (Intel Xeon).", "levels of the glass in the DFT code, once with HSE06 and twice with dielectric-dependent PBE0, 6 runs (104 atoms): 358 to 598 s each on 16 vCPUs (Intel Xeon).", "melt and quench of the insulator on the channel with PET-MAD, 10 runs (291 atoms): 619 to 1,644 s each on 16 vCPUs (AMD EPYC, Intel Xeon).", "r²SCAN relaxation of the stack in the DFT code, 10 runs (381 atoms): 455 to 1,761 s each on 16 vCPUs (Intel Xeon)."]}